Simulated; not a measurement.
{"formula": "Sc5Al", "space_group": "P4/mmm", "property": "orbital make-up of the electronic states", "method": {"name": "r²SCAN, with Löwdin's projections of the states", "program": "our DFT code", "known_error": "In our tests on 61 crystals, our DFT code and VASP agreed within 0.05 eV on a centre and 1 point on a share nine times in ten, but another choice of orbitals often changes a share by 10 to 60% of itself, and typically moves a centre by 0.1 eV, or by 0.3 for an early metal's d and 0.7 for a metal's p."}, "notes": ["Our DFT code projects the states on free atoms' orbitals, made orthogonal by Löwdin's method, and our own script averages over energy, so counts and shares are approximate.", "A shell's centre is the mean energy of the middle 80% of its filled states, over all its element's atoms, and its marks are the means around their 10% and 90% points. Its count includes its share of the bonds, so a formally empty shell has one too.", "Energies are from the Fermi level, and states are counted down to −17 eV. A shell may have gaps between its marks, so its centre is a mean and needn't be a level. Weight in a distant band can pull a mark far out, and the centre too.", "Densities of states are of both spins, and are converged to about 5%, except beside narrow peaks and in dips. Those at the Fermi level are averaged over about 0.1 eV, so beside a steep edge they take in its tail.", "The rest of the states lies in shells that aren't named, such as most elements' outer s, or in no orbital, as between the atoms. Most metals' empty p shells aren't projected on, so their neighbours' counts and shares take in part of that weight.", "The d shell of Sc is wide enough to take in part of the neighbours' states, so its weight in the filled states and at the Fermi level can be too high.", "The remaining notes are on the crystal's structure and ground state.", "r²SCAN can give a metal moments that are too large, or that the real one lacks, and can choose the wrong order."], "caution": "The crystal's structure or ground state is in some doubt; see the notes after the results.", "values": {"filled_shells": {"Sc 3d": {"electrons_per_atom": 1.9, "centre_eV": -0.98, "lower_mark_eV": -2.5, "upper_mark_eV": -0.2}, "Al 3p": {"electrons_per_atom": 2.6, "centre_eV": -2.21, "lower_mark_eV": -5.0, "upper_mark_eV": -0.6}}, "states_at_the_fermi_level_per_eV_per_atom": 0.56, "mean_states_per_eV_per_atom_in_ranges_from_the_fermi_level": {"−1.5 to 0 eV": 1.04, "−0.3 to 0 eV": 0.9, "0 to 0.3 eV": 0.66, "0 to 1.5 eV": 1.3}, "shares_at_the_fermi_level_percent": {"Sc 3d": 82, "Al 3p": 7, "the rest": 11}, "states_at_the_fermi_level_per_eV_per_atom_of_its_element": {"Sc 3d": 0.56, "Al 3p": 0.22}}, "structure": {"cell": {"a": 3.35, "c": 12.454}, "sites": [["Sc", "1a", 0, 0, 0], ["Sc", "2g", 0, 0, 0.3577], ["Sc", "2h", 0.5, 0.5, 0.1811], ["Al", "1d", 0.5, 0.5, 0.5]], "relaxed_in": "r²SCAN", "starting_structure": "a calculated one from the Alexandria database"}, "ground_state": {"method": "r²SCAN", "program": "our DFT code", "energy_above_hull_meV_per_atom": 64, "magnetic_order": "ferrimagnetic", "kind_of_order_is_decided_in_this_method": false}, "notes_on_the_results": {"notes": ["Within 1.5 eV of the Fermi level the density of states, per eV and atom and averaged over about 0.1 eV, is highest (2.06) at +1.40 eV. Within 1.5 eV of the Fermi level it is lowest (0.55) at +0.05 eV.", "The remaining notes are on the crystal's structure and ground state.", "The magnetic order is undecided, since the lowest states are too close to rank with confidence.", "In its magnetic order, a distortion shifts atoms by up to 0.07 Å, which is averaged out in the structure that is given."]}, "run_times": {"this_property": ["Our DFT code, r²SCAN single point with density of states (6 atoms, 363 k-points, 2,400-point k-mesh for the density of states, spin-polarised): 40 s on 16 vCPUs (AMD EPYC)."]}}